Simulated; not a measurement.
{"formula": "Fe2NbTe3", "space_group": "P2_1/m", "property": "band gap", "method": {"name": "HSE06, without phonons or spin–orbit coupling", "program": "dft", "known_error": "In our tests HSE06 left no gap in two magnets that are measured to have one of about 1 eV or more."}, "notes": ["The calculation keeps the crystal's symmetry, so it could miss a gap that needs orbitals or charges to order, or atoms to pair.", "Spin–orbit coupling, which is left out, can open a gap in a partly filled 4d or 5d shell.", "The remaining notes are on the crystal's structure and ground state.", "r²SCAN+rVV10 can give a metal moments that are too large, or that the real one lacks, and can choose the wrong order.", "r²SCAN puts the magnetic metals Cr, Fe and Co too low in energy beside many of their compounds, so this crystal's energy above the hull may be too high."], "caution": "The crystal's structure or ground state is in some doubt; see the notes after the results.", "structure": {"cell": {"a": 7.885, "b": 3.692, "c": 10.427, "beta": 107.5}, "sites": [["Fe", "2e", 0.0354, 0.25, 0.4404], ["Fe", "2e", 0.5891, 0.25, 0.0853], ["Nb", "2e", 0.2381, 0.25, 0.7101], ["Te", "2e", 0.5982, 0.25, 0.8349], ["Te", "2e", 0.7133, 0.25, 0.49], ["Te", "2e", 0.939, 0.25, 0.1734]], "relaxed_in": "r²SCAN+rVV10", "starting_structure": "a calculated one from the Alexandria database"}, "values": {"band_gap_eV": 0.0}, "ground_state": {"method": "r²SCAN+rVV10", "program": "dft", "energy_above_hull_meV_per_atom": 21, "band_gap_eV": 0.0, "band_gap_with_spin_orbit_eV": 0.0, "magnetic_order": "ferrimagnetic", "kind_of_order_is_decided_in_this_method": false}, "notes_on_the_results": {"notes": ["Neither spin has a gap at the Fermi level in HSE06.", "The remaining notes are on the crystal's structure and ground state.", "The magnetic order is undecided, since the lowest states are too close to rank with confidence."]}, "run_times": {"this_property": ["HSE06 single point with band energies (12 atoms, 70 k-points, bands at 10 k-points, spin-polarised): 2.4 min on 16 vCPUs (AMD EPYC).", "HSE06 single point with band energies (12 atoms, 70 k-points, bands at 10 k-points, spin-polarised): 2.2 min on 32 vCPUs (AMD EPYC).", "PBEsol+U single point, 7 runs (12 atoms, 12 k-points, spin-polarised): 7 to 17 s each on 4 vCPUs (AMD EPYC), summing to 72 s.", "PBEsol+U search for the lowest filling of the orbitals (12 atoms, 12 k-points, spin-polarised, light settings): 2.3 min on 4 vCPUs (AMD EPYC).", "PBEsol+U single point (12 atoms, 12 k-points, spin-polarised): 88 s on 4 vCPUs (AMD EPYC).", "Together these used 2.1 vCPU-hours."]}}